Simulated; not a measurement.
{"material": "amorphous SiO₂/largely crystalline HfO₂ with an oxide layer of 75% Lu and 25% Ge", "family": "dipole layers between amorphous silica and largely crystalline hafnia", "design": {"dopant": "Ge", "codopant": "Lu", "share": 75}, "added_cations_1e14_per_cm2": {"Ge": 1.81, "Lu": 5.44}, "method": "Learned potentials made this structure. NEP89 quenched the two films, and PET-MAD relaxed them, and then, with every mass set to 25 u, melted the middle of the stack at 5000 K, held it at 3200 K for 4.5 ps, cooled it to 1400 K in 9 ps and then to 100 K, and relaxed it. r²SCAN at 500 eV (PAW, Γ point, dipole correction) then relaxed it for up to 12 steps, towards 0.12 eV/Å. Atoms tagged 0 stayed where the potentials put them, and those tagged 2 moved as one body. The undoped stacks' and crystalline oxides' values were calculated beforehand in the DFT code, with the same PAW files. A threshold shift is the vacuum step of a blank, which is the same stack with a layer of HfO₂, less this stack's.", "check_against_measurements": "This method missed its check: for six elements, differences between mean shifts were 0.32 V off, where 0.25 was allowed and predicting no change gives 0.44. That supports a large change's direction, and not its size. The other quantities are unchecked. No measured shift was compared for Ge. No measured shift was compared for Lu.", "limits": "There is no silicon channel, gate metal or fixed charge, and the layer was put at the interface by hand. The potentials have no explicit long-range electrostatics. PET-MAD's energies favour large dipoles more than r²SCAN's do, so it probably exaggerates differences between layers. The slab's free faces can set its gap. The melt's height is fixed by an assumed volume for each oxide, which the added thickness mostly repeats.", "note": "This is one small glass. Its step scatters from glass to glass by 0.6 to 1.2 V, depending on the layer, so only the mean of many is a prediction. A state's shares are as the DFT code divides it among the atoms, and another division would give other shares.", "zero_of_the_shifts": "The blank only adds HfO₂ to HfO₂, which should shift nothing, yet its vacuum step lies 0.26 ± 0.05 V from that of the stack with no layer, for an unknown cause. So the zero of these shifts is unsure by about that much, and those from the blank were mostly more negative than the measured ones. This layer's mean shift is negative from the blank and positive from the stack with no layer, so the calculation doesn't show which way it moves a threshold.", "threshold_shift_of_all_cells_V": {"mean": -0.256, "standard_error": 0.082, "cells": 127, "mean_from_the_stack_with_no_layer": 0.015}, "r2SCAN": {"vacuum_step_hafnia_less_silica_eV": -1.945, "slab_gap_eV": 3.524, "highest_filled_state_shares": {"O": 0.93, "Si": 0.04, "Hf": 0.0, "Lu": 0.03, "Ge": 0.0}, "lowest_empty_state_shares": {"O": 0.39, "Si": 0.0, "Hf": 0.61, "Lu": 0.0, "Ge": 0.0}, "threshold_shift_V": 0.938, "largest_force_left_eV_per_angstrom": 0.1, "dopants": {"Ge": {"effective_coordination_number": 4.15, "oxygen_bond_angstrom": 1.769, "share_of_its_oxygens_on_Si": 0.33, "share_of_its_oxygens_on_Hf": 0.56}, "Lu": {"effective_coordination_number": 5.36, "oxygen_bond_angstrom": 2.208, "share_of_its_oxygens_on_Si": 0.32, "share_of_its_oxygens_on_Hf": 0.71}}, "Si_O_Si_bridges": 40, "oxygens_on_one_Si": 16, "O_O_bonds": 0}, "structure_from_the_learned_potentials": {"cell_angstrom": [10.5, 10.5, 29.0], "elements": "O Si O Si O O O O O O Si O Si O O O O Si O Si O O O Si O O Si O O O O Si Si Si O O Si O Si O O O O O O O Si Si Si O Si O Si Si O Si O O O O Si O Si Si O O O O O O Si O O Hf O O Hf Hf Hf Hf O Hf O O Hf O Hf Hf Hf Hf O Hf O O O Hf O O Hf Hf O O O O O O O O O O O Hf Hf O O O O O Hf O Hf Hf O Hf Hf O O O Hf O O O O O O O Hf O O O O O O O O O O O O Lu O Lu Lu Lu O O O Lu Ge O Lu Ge O O O", "tags": "011100111010010010100100011001100000111000110001110100000111101111111011211212222112122221111221122112222122121211212221211211122221121111121211111111111111111111111", "positions_angstrom": [[3.092, 1.121, 7.566], [1.444, 1.231, 15.574], [5.252, 5.913, 9.841], [6.302, 10.372, 10.401], [2.183, 6.984, 5.775], [3.866, 6.94, 7.816], [1.794, 2.539, 9.281], [4.699, 10.136, 10.328], [2.637, 10.014, 12.158], [9.058, 6.115, 8.484], [3.339, 0.261, 10.908], [5.565, 9.463, 7.408], [1.804, 0.98, 8.532], [8.922, 2.387, 10.614], [3.583, 2.873, 5.752], [0.832, 9.074, 6.414], [10.082, 3.569, 12.638], [8.568, 6.41, 6.974], [2.206, 0.02, 9.738], [7.041, 9.083, 7.969], [3.903, 4.361, 8.049], [1.348, 0.688, 14.08], [1.005, 6.893, 8.087], [4.42, 4.039, 6.535], [9.868, 6.897, 6.084], [7.175, 5.546, 11.672], [3.615, 3.184, 12.204], [9.535, 0.22, 5.405], [8.294, 2.97, 8.035], [0.462, 1.044, 11.731], [6.614, 10.435, 11.995], [8.001, 0.454, 5.938], [0.483, 0.132, 6.14], [3.167, 1.306, 5.961], [6.786, 10.088, 5.2], [8.024, 4.979, 6.351], [0.392, 7.829, 14.1], [6.664, 3.709, 9.919], [1.15, 10.406, 12.705], [7.524, 7.674, 7.216], [7.779, 2.079, 5.76], [0.487, 0.898, 7.587], [6.977, 9.116, 9.591], [0.357, 9.037, 12.991], [7.997, 10.326, 7.467], [5.934, 3.531, 6.742], [3.774, 6.914, 6.171], [7.714, 2.562, 9.531], [1.756, 3.992, 10.023], [3.043, 1.226, 15.929], [7.532, 3.424, 6.683], [2.14, 3.774, 11.658], [3.947, 5.738, 8.922], [5.308, 9.598, 5.811], [4.627, 8.132, 5.459], [0.841, 7.464, 6.563], [4.285, 0.281, 5.393], [3.743, 1.751, 11.442], [4.812, 4.167, 11.756], [6.829, 1.194, 9.629], [9.718, 2.092, 12.015], [4.343, 5.45, 5.707], [10.474, 6.236, 9.26], [6.012, 4.863, 10.856], [0.313, 4.644, 9.682], [0.352, 6.368, 13.349], [10.158, 6.88, 10.674], [2.673, 5.361, 9.842], [3.372, 3.186, 13.816], [1.712, 0.873, 5.329], [1.636, 8.688, 18.788], [8.181, 4.474, 16.779], [3.749, 3.173, 21.793], [8.841, 6.456, 16.055], [7.767, 1.345, 20.141], [8.95, 8.42, 23.748], [3.812, 3.269, 16.017], [10.247, 3.168, 23.376], [2.335, 8.421, 22.275], [4.999, 3.169, 23.377], [6.47, 10.169, 21.985], [7.198, 3.847, 14.937], [2.073, 7.295, 18.048], [8.999, 6.668, 21.79], [3.957, 10.138, 19.634], [8.95, 1.422, 23.747], [10.246, 6.668, 23.375], [10.248, 10.168, 23.377], [7.584, 1.419, 22.272], [4.392, 3.275, 19.789], [2.573, 4.736, 20.124], [8.825, 3.051, 19.416], [5.116, 5.178, 19.871], [8.999, 10.168, 21.79], [3.701, 8.422, 23.751], [9.525, 6.258, 19.762], [9.664, 6.617, 17.902], [3.7, 4.926, 23.752], [2.334, 4.922, 22.276], [9.176, 10.28, 19.691], [8.018, 8.471, 20.104], [0.891, 4.919, 23.798], [3.7, 1.422, 23.75], [8.95, 4.92, 23.748], [1.222, 6.671, 21.987], [10.313, 1.634, 19.789], [9.0, 3.169, 21.789], [6.143, 8.418, 23.796], [6.258, 3.244, 18.828], [6.472, 3.168, 21.987], [5.468, 1.901, 16.546], [4.998, 10.168, 23.377], [3.101, 7.019, 16.217], [2.896, 5.106, 15.536], [6.142, 1.419, 23.798], [9.552, 8.037, 15.034], [1.221, 3.169, 21.988], [1.221, 10.171, 21.988], [7.585, 4.919, 22.272], [7.159, 7.014, 17.028], [2.334, 1.42, 22.276], [3.732, 6.597, 19.579], [5.304, 10.096, 17.895], [7.584, 8.42, 22.273], [6.455, 1.336, 18.232], [7.951, 5.05, 19.845], [5.077, 1.298, 19.802], [3.749, 10.17, 21.792], [4.998, 6.668, 23.376], [6.47, 6.668, 21.985], [3.75, 6.672, 21.792], [2.433, 8.382, 20.214], [8.326, 1.976, 17.724], [0.892, 8.419, 23.8], [4.474, 6.411, 17.733], [2.569, 1.662, 20.157], [1.367, 3.119, 19.403], [10.45, 4.534, 20.025], [2.508, 9.932, 18.256], [0.892, 1.418, 23.8], [3.219, 3.287, 18.049], [6.142, 4.918, 23.798], [7.992, 10.071, 17.971], [1.1, 2.857, 15.535], [4.345, 8.388, 15.692], [8.869, 2.559, 15.279], [10.476, 3.339, 17.917], [8.862, 1.133, 13.041], [8.053, 5.464, 14.296], [8.807, 0.502, 16.121], [4.912, 8.318, 19.752], [9.204, 5.612, 12.108], [1.35, 4.483, 13.984], [6.298, 5.188, 17.883], [1.688, 7.818, 15.052], [10.441, 5.095, 15.603], [6.907, 0.091, 14.86], [4.787, 10.388, 15.81], [7.147, 0.932, 13.325], [6.524, 2.547, 13.532], [6.624, 8.44, 18.436], [9.921, 3.58, 16.294], [0.105, 8.948, 19.165], [5.531, 4.387, 15.945], [0.342, 0.509, 16.475]]}, "structure_after_r2SCAN": {"cell_angstrom": [10.5, 10.5, 29.0], "elements": "O Si O Si O O O O O O Si O Si O O O O Si O Si O O O Si O O Si O O O O Si Si Si O O Si O Si O O O O O O O Si Si Si O Si O Si Si O Si O O O O Si O Si Si O O O O O O Si O O Hf O O Hf Hf Hf Hf O Hf O O Hf O Hf Hf Hf Hf O Hf O O O Hf O O Hf Hf O O O O O O O O O O O Hf Hf O O O O O Hf O Hf Hf O Hf Hf O O O Hf O O O O O O O Hf O O O O O O O O O O O O Lu O Lu Lu Lu O O O Lu Ge O Lu Ge O O O", "tags": "011100111010010010100100011001100000111000110001110100000111101111111011211212222112122221111221122112222122121211212221211211122221121111121211111111111111111111111", "positions_angstrom": [[3.092, 1.121, 7.566], [1.482, 1.197, 15.453], [5.259, 5.922, 9.822], [6.296, 10.331, 10.349], [2.183, 6.984, 5.775], [3.866, 6.94, 7.816], [1.772, 2.543, 9.253], [4.704, 10.053, 10.243], [2.706, 10.043, 12.133], [9.058, 6.115, 8.484], [3.379, 0.226, 10.834], [5.565, 9.463, 7.408], [1.804, 0.98, 8.532], [8.896, 2.371, 10.574], [3.583, 2.873, 5.752], [0.832, 9.074, 6.414], [10.128, 3.496, 12.561], [8.568, 6.41, 6.974], [2.209, -0.009, 9.708], [7.041, 9.083, 7.969], [3.903, 4.361, 8.049], [1.248, 0.648, 13.976], [1.005, 6.893, 8.087], [4.42, 4.039, 6.535], [9.868, 6.897, 6.084], [7.196, 5.502, 11.61], [3.666, 3.129, 12.098], [9.535, 0.22, 5.405], [8.294, 2.97, 8.035], [0.498, 1.012, 11.592], [6.571, 10.378, 11.943], [8.001, 0.454, 5.938], [0.483, 0.132, 6.14], [3.167, 1.306, 5.961], [6.786, 10.088, 5.2], [8.024, 4.979, 6.351], [0.462, 7.799, 13.931], [6.629, 3.684, 9.855], [1.17, 10.382, 12.58], [7.524, 7.674, 7.216], [7.779, 2.079, 5.76], [0.487, 0.898, 7.587], [7.016, 9.082, 9.583], [0.408, 8.986, 12.805], [7.997, 10.326, 7.467], [5.934, 3.531, 6.742], [3.774, 6.914, 6.171], [7.684, 2.535, 9.5], [1.75, 3.992, 9.997], [3.088, 1.167, 15.732], [7.532, 3.424, 6.683], [2.178, 3.728, 11.61], [3.947, 5.738, 8.922], [5.308, 9.598, 5.811], [4.627, 8.132, 5.459], [0.841, 7.464, 6.563], [4.285, 0.281, 5.393], [3.824, 1.731, 11.293], [4.829, 4.163, 11.706], [6.795, 1.172, 9.596], [9.752, 2.038, 11.923], [4.343, 5.45, 5.707], [10.474, 6.257, 9.251], [6.02, 4.847, 10.798], [0.3, 4.664, 9.714], [0.429, 6.328, 13.21], [10.151, 6.93, 10.644], [2.663, 5.363, 9.826], [3.446, 3.069, 13.703], [1.712, 0.873, 5.329], [1.641, 8.659, 18.52], [8.244, 4.417, 16.623], [3.741, 3.153, 21.546], [8.918, 6.418, 15.876], [7.762, 1.313, 19.909], [8.941, 8.4, 23.5], [3.865, 3.229, 15.818], [10.238, 3.148, 23.128], [2.327, 8.401, 22.027], [4.99, 3.149, 23.13], [6.462, 10.149, 21.738], [7.255, 3.8, 14.794], [2.123, 7.265, 17.807], [8.99, 6.648, 21.542], [3.953, 10.119, 19.386], [8.941, 1.402, 23.5], [10.238, 6.648, 23.128], [10.239, 10.148, 23.129], [7.575, 1.399, 22.024], [4.41, 3.235, 19.555], [2.564, 4.734, 19.889], [8.809, 3.038, 19.17], [5.111, 5.144, 19.634], [8.99, 10.148, 21.543], [3.692, 8.402, 23.504], [9.52, 6.249, 19.528], [9.794, 6.577, 17.683], [3.692, 4.906, 23.504], [2.326, 4.902, 22.028], [9.187, 10.279, 19.449], [8.025, 8.429, 19.866], [0.882, 4.899, 23.55], [3.692, 1.402, 23.503], [8.942, 4.901, 23.501], [1.213, 6.651, 21.739], [10.306, 1.614, 19.597], [8.992, 3.149, 21.542], [6.135, 8.398, 23.548], [6.305, 3.199, 18.619], [6.463, 3.148, 21.739], [5.524, 1.875, 16.3], [4.989, 10.148, 23.129], [3.194, 6.995, 15.994], [2.977, 5.09, 15.327], [6.134, 1.399, 23.551], [9.624, 8.009, 14.87], [1.212, 3.149, 21.741], [1.213, 10.151, 21.74], [7.576, 4.899, 22.025], [7.247, 6.95, 16.866], [2.325, 1.4, 22.029], [3.737, 6.585, 19.346], [5.297, 10.063, 17.662], [7.575, 8.4, 22.025], [6.47, 1.296, 17.989], [7.939, 5.052, 19.588], [5.085, 1.263, 19.559], [3.741, 10.15, 21.545], [4.989, 6.648, 23.128], [6.462, 6.649, 21.738], [3.741, 6.652, 21.544], [2.413, 8.362, 19.965], [8.365, 1.911, 17.516], [0.884, 8.399, 23.552], [4.568, 6.466, 17.532], [2.577, 1.628, 19.92], [1.357, 3.102, 19.209], [10.427, 4.521, 19.814], [2.53, 9.893, 17.994], [0.884, 1.398, 23.552], [3.254, 3.262, 17.836], [6.134, 4.898, 23.55], [7.982, 10.023, 17.747], [1.176, 2.829, 15.398], [4.456, 8.332, 15.433], [8.931, 2.503, 15.096], [10.502, 3.29, 17.73], [8.913, 1.026, 12.915], [8.12, 5.414, 14.149], [8.878, 0.437, 15.928], [4.912, 8.31, 19.563], [9.236, 5.545, 12.007], [1.417, 4.455, 13.833], [6.334, 5.154, 17.7], [1.759, 7.829, 14.88], [10.498, 5.049, 15.426], [6.974, 0.037, 14.73], [4.831, 10.337, 15.558], [7.199, 0.887, 13.204], [6.594, 2.506, 13.386], [6.608, 8.397, 18.205], [9.978, 3.531, 16.101], [0.113, 8.945, 18.9], [5.582, 4.359, 15.774], [0.401, 0.505, 16.403]]}, "run_times": ["melt and quench of 2 cells with the learned potential PET-MAD, 64 runs (165 atoms): 2,014 to 6,081 s each on 4 vCPUs (AMD EPYC, Intel Xeon).", "r²SCAN relaxation, 128 runs (165 atoms): 111 to 1,196 s each on 16 vCPUs (AMD EPYC, Intel Xeon).", "HSE06 single point, 4 runs (165 atoms): 721 to 975 s each on 16 vCPUs (AMD EPYC, Intel Xeon)."]}